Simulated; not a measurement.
{"formula": "LiMn2Fe2(PO4)4", "space_group": "Pm", "property": "Bader charges", "method": {"name": "r²SCAN+U (U = 1.7 eV on Mn and 2.5 eV on Fe), with Bader's analysis of the density", "program": "our DFT code", "known_error": "In our tests on over 100 crystals, our DFT code's and VASP's mean charges of an element differed by 0.01 e in the median, and by about 0.3 e at most, in perchlorates, where our DFT code's match a calculation with all the electrons."}, "notes": ["Sites are numbered by element in the order of the structure's list, and are given only where an element's atoms differ by 0.05 e or more.", "A Bader charge is not an oxidation state: in a salt it's usually smaller, and in an alloy it also counts how the atoms share the space.", "Our own script averages the atoms' charges, and gives any maximum of the density on a bond between two like atoms of a non-metal or metalloid to those atoms.", "The remaining notes are on the crystal's structure and ground state.", "In our tests on oxides, the gap in r²SCAN with a U missed measured ones by 0.5 eV on average, and was about as often too wide as too narrow.", "r²SCAN+U can choose the wrong magnetic order, or give one to a crystal that really has none."], "caution": "The crystal's structure or ground state is in some doubt; see the notes after the results.", "structure": {"cell": {"a": 4.878, "b": 5.857, "c": 9.966, "beta": 89.74}, "sites": [["Li", "1a", -0.007, 0, 0.0025], ["Mn", "1a", 0.3946, 0, 0.1823], ["Mn", "1b", 0.8379, 0.5, 0.2392], ["Fe", "1a", 0.9656, 0, 0.6678], ["Fe", "1b", 0.4624, 0.5, 0.7185], ["P", "1a", 0.5198, 0, 0.8459], ["P", "1a", 0.8447, 0, 0.3617], ["P", "1b", 0.015, 0.5, 0.5416], ["P", "1b", 0.3041, 0.5, 0.0453], ["O", "1a", 0.149, 0, 0.3472], ["O", "1a", 0.2075, 0, 0.831], ["O", "1a", 0.6036, 0, 0.9916], ["O", "1a", 0.7586, 0, 0.5096], ["O", "1b", 0.0775, 0.5, 0.3915], ["O", "1b", 0.2907, 0.5, 0.8916], ["O", "1b", 0.6079, 0.5, 0.0869], ["O", "1b", 0.7087, 0.5, 0.5658], ["O", "2c", 0.1612, 0.2973, 0.6162], ["O", "2c", 0.153, 0.2882, 0.1026], ["O", "2c", 0.6594, 0.2028, 0.7694], ["O", "2c", 0.7009, 0.2029, 0.2886]], "relaxed_in": "r²SCAN+U (U = 1.7 eV on Mn and 2.5 eV on Fe)", "starting_structure": "a calculated one from the Materials Project"}, "values": {"mean_charges_e": {"Li": 0.91, "Mn": 1.77, "Fe": 2.02, "P": 3.87, "O": -1.5}, "charges_of_unlike_sites_e": {"Mn1": 1.6, "Mn2": 1.93, "O1": -1.54, "O2": -1.54, "O3": -1.58, "O4": -1.45, "O5": -1.45, "O6": -1.48, "O7": -1.46, "O8": -1.48, "O9": -1.47, "O10": -1.57, "O11": -1.48, "O12": -1.48}, "mean_basin_volumes_Å3": {"Li": 3.3, "Mn": 9.2, "Fe": 8.0, "P": 2.8, "O": 14.7}}, "ground_state": {"method": "r²SCAN+U", "program": "our DFT code", "energy_above_hull_meV_per_atom": 26, "magnetic_order": "antiferromagnetic", "kind_of_order_is_decided_in_this_method": false}, "notes_on_the_results": {"notes": ["The remaining notes are on the crystal's structure and ground state.", "The magnetic order is undecided, since the lowest states are too close to rank with confidence."]}, "run_times": {"this_property": ["Our DFT code, r²SCAN+U single point with Bader charges (50 atoms, 64 k-points, spin-polarised): 3.7 min on 16 vCPUs (Intel Xeon)."]}}